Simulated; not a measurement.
{"material": "Ta₃Sn on O-terminated diamond(110)", "family": "contacts to diamond", "design": {"semiconductor": "diamond", "face": "(110)", "contact": "Ta3Sn", "termination": "O"}, "name": "Ta₃Sn on O-terminated diamond(110)", "semiconductor": "diamond", "semiconductor_face": "(110)", "contact": "Ta3Sn", "contact_structure": "relaxed from COD 4123983", "contact_space_group": "Pm-3n", "spin": "none, so any magnetic order is left out", "terminating_element": "O", "segregated_element": null, "method": "Periodic cells of alternating semiconductor and contact, each with two interfaces and its own orientation of the contact, which takes the strain. The learned potential PET-MAD chose each cell's endings and arrangement. Our DFT code then relaxed all but the semiconductor's middle in r²SCAN (PAW, 480 eV). A barrier joins r²SCAN's Fermi level to the bulk's HSE06 band edges through the electrostatic potential in that middle, with spin–orbit coupling in the valence edge. It and the interface energy are means of the cell's two interfaces. The interface energy is against the bulk semiconductor and the strained contact, whose strain energy is the learned potential's, at the chemical potentials given, which are in the middle of any range that is left free, and against the pure element for any added atoms. That with no reservoir has each cell at the potentials that favour it least, of those that the two crystals allow. A relaxation has settled once its forces are under 0.12 eV/Å and the next step promises under 0.03 eV, or once they are under 0.35 eV/Å and two steps have gained under 0.03 eV.", "check_against_measurements": {"summary": "This method failed its comparison with measurements on such contacts. Against published hole barriers of 38 contacts on bare or terminated diamond, it was 0.62 eV off (root mean square), and 0.31 eV too high on average. The difference between two contacts or terminations was 0.66 eV off, which ties with the 0.67 eV of predicting none. Compounds and interface energies are unchecked. That comparison came before terminated faces were made to keep their order, and a rerun of most of those cases was no better. The calculated gap is 5.30 eV, against a measured 5.47 (as quoted by Baumann and Nemanich, Journal of Applied Physics 83, 2072, 1998). So these values are this method's, and aren't known to be a real contact's.", "properties": {}}, "notes": ["with one cell, the barrier is that of the arrangement found, and another search could give a different one", "the interface energy includes the added atoms' binding, against their own gas or crystal, so it can be negative", "every interface is clean and at 0 K; the search lets the outer 3 to 4 Å of each crystal mix, which for a reactive metal can take up most or all of the contact, as that may be only 11 Å thick", "the search is short and can miss the lowest arrangement, and the barriers have no image lowering or band bending", "the k-mesh is shifted to leave out the zone's centre, so states at a band's very edge aren't sampled; a negative barrier means that the Fermi level lies in the band, and its size is rough", "VASP supplied the band edges' small steps from the k-mesh to the true extrema, and the spin–orbit shift", "each face has one terminating atom for each of its outer atoms, and the search favoured arrangements that keep that layer on it under the contact"], "electron_barrier_eV": 3.57, "hole_barrier_eV": 1.72, "hse06_band_gap_eV": 5.3, "interface_energy_J_per_m2": -3.35, "interface_energy_with_no_reservoir_J_per_m2": -3.32, "values_are": "means over the cells", "cells_without_a_result": 0, "barrier_standard_error_eV": 0.52, "barrier_standard_error_is": "from the 0.52 eV by which such a contact's cells usually scatter", "chemical_potentials_against_the_elements_eV": {"C": 0.0, "Ta": -0.08, "Sn": -0.23}, "cells": [{"contact_face": "(110)", "contact_strains_percent": [-4.9, -4.9], "area_angstrom2": 35.9, "formula": "C120O16Sn6Ta20", "electron_barrier_eV": 3.57, "hole_barrier_eV": 1.72, "interface_energy_J_per_m2": -3.35, "k_mesh": [6, 4, 1], "largest_force_eV_per_angstrom": 0.271, "relaxation_settled": true, "thickest_mixed_layer_angstrom": 0.0, "contact_atoms": 26, "contact_atoms_over_3.6_angstrom_from_the_semiconductors": 18, "structure_from_the_learned_potential": {"lattice_angstrom": [[5.035, 0.0, 0.0], [0.0, 7.121, 0.0], [-0.011, 0.01, 33.846]], "species": ["Ta", "Ta", "Sn", "Sn", "Ta", "Ta", "Ta", "Ta", "O", "O", "O", "O", "O", "O", "O", "O", "C", "C", "C", "C", "C", "C", "C", "C", "C", "C", "C", "C", "C", "C", "C", "C", "C", "C", "C", "C", "C", "C", "C", "C", "C", "C", "C", "C", "C", "C", "C", "C", "C", "C", "C", "C", "C", "C", "C", "C", "C", "C", "C", "C", "C", "C", "C", "C", "C", "C", "C", "C", "C", "C", "C", "C", "C", "C", "C", "C", "C", "C", "C", "C", "C", "C", "C", "C", "C", "C", "C", "C", "C", "C", "C", "C", "C", "C", "C", "C", "C", "C", "C", "C", "C", "C", "C", "C", "C", "C", "C", "C", "C", "C", "C", "C", "C", "C", "C", "C", "C", "C", "C", "C", "C", "C", "C", "C", "C", "C", "C", "C", "C", "C", "C", "C", "C", "C", "C", "C", "O", "O", "O", "O", "O", "O", "O", "O", "Ta", "Ta", "Ta", "Ta", "Sn", "Sn", "Ta", "Ta", "Ta", "Ta", "Ta", "Ta", "Sn", "Sn", "Ta", "Ta", "Ta", "Ta"], "cartesian_positions_angstrom": [[3.776, 0.132, -14.595], [1.257, 1.972, -14.587], [1.257, 6.245, -13.723], [3.775, 2.956, -13.724], [3.778, 5.47, -12.272], [1.263, 3.718, -12.222], [2.524, 1.041, -11.95], [5.04, 1.046, -11.949], [2.519, 6.388, -10.983], [0.004, 6.394, -10.982], [5.027, 2.782, -10.9], [2.536, 2.776, -10.902], [3.773, 4.548, -10.515], [1.255, 4.561, -10.491], [3.783, 0.952, -10.352], [1.264, 0.914, -10.344], [2.517, 6.16, -9.486], [-0.01, 6.16, -9.486], [2.518, 2.598, -9.439], [0.019, 2.601, -9.435], [1.253, 5.321, -9.408], [3.772, 5.312, -9.408], [3.787, 1.784, -9.302], [1.268, 1.764, -9.306], [2.517, -0.004, -8.201], [-0.004, 3.58, -8.214], [2.512, 3.576, -8.219], [-0.007, 7.126, -8.205], [3.77, 4.443, -8.168], [1.255, 4.447, -8.16], [3.77, 0.876, -8.116], [1.256, 0.868, -8.117], [2.517, 6.214, -6.928], [0.0, 6.222, -6.93], [-0.0, 2.664, -6.926], [1.257, 5.332, -6.915], [3.778, 5.33, -6.918], [2.51, 2.667, -6.925], [3.772, 1.779, -6.897], [1.256, 1.769, -6.895], [2.519, 3.559, -5.667], [-0.0, 7.126, -5.662], [2.519, 0.003, -5.67], [-0.001, 3.562, -5.672], [1.259, 4.445, -5.662], [3.776, 4.443, -5.664], [3.775, 0.892, -5.652], [1.261, 0.888, -5.651], [1.261, 5.338, -4.407], [2.517, 6.232, -4.411], [3.773, 5.338, -4.413], [-0.001, 6.224, -4.407], [2.515, 2.667, -4.403], [-0.005, 2.671, -4.41], [1.253, 1.777, -4.402], [3.775, 1.777, -4.4], [0.0, 0.0, -3.147], [3.777, 4.451, -3.147], [0.0, 3.561, -3.147], [3.777, 0.89, -3.147], [2.518, 0.0, -3.147], [1.259, 4.451, -3.147], [2.518, 3.561, -3.147], [1.259, 0.89, -3.147], [1.259, 1.78, -1.888], [0.0, 6.231, -1.888], [1.259, 5.341, -1.888], [0.0, 2.67, -1.888], [3.777, 1.78, -1.888], [2.518, 6.231, -1.888], [3.777, 5.341, -1.888], [2.518, 2.67, -1.888], [2.518, 3.561, -0.629], [1.259, 0.89, -0.629], [2.518, 0.0, -0.629], [1.259, 4.451, -0.629], [0.0, 3.561, -0.629], [3.777, 0.89, -0.629], [0.0, 0.0, -0.629], [3.777, 4.451, -0.629], [3.777, 5.341, 0.629], [2.518, 2.67, 0.629], [3.777, 1.78, 0.629], [2.518, 6.231, 0.629], [1.259, 5.341, 0.629], [0.0, 2.67, 0.629], [1.259, 1.78, 0.629], [0.0, 6.231, 0.629], [0.0, 0.0, 1.888], [3.777, 4.451, 1.888], [0.0, 3.561, 1.888], [3.777, 0.89, 1.888], [2.518, 0.0, 1.888], [1.259, 4.451, 1.888], [2.518, 3.561, 1.888], [1.259, 0.89, 1.888], [1.259, 1.78, 3.147], [0.0, 6.231, 3.147], [1.259, 5.341, 3.147], [0.0, 2.67, 3.147], [3.777, 1.78, 3.147], [2.518, 6.231, 3.147], [3.777, 5.341, 3.147], [2.518, 2.67, 3.147], [3.777, 4.452, 4.393], [1.258, 4.452, 4.395], [3.777, 0.892, 4.404], [2.517, 0.004, 4.413], [-0.001, -0.0, 4.419], [1.257, 0.891, 4.409], [2.517, 3.564, 4.412], [-0.001, 3.563, 4.409], [1.259, 5.341, 5.635], [3.775, 5.333, 5.642], [3.776, 1.781, 5.66], [2.519, 6.231, 5.675], [1.26, 1.774, 5.667], [5.033, 6.224, 5.676], [0.004, 2.662, 5.677], [2.514, 2.661, 5.676], [3.775, 4.436, 6.864], [1.256, 4.451, 6.865], [3.776, 0.9, 6.908], [1.258, 0.885, 6.914], [0.002, 3.57, 6.951], [2.512, 3.57, 6.945], [2.525, 0.028, 6.961], [5.028, 0.027, 6.956], [3.776, 5.346, 8.044], [1.259, 5.358, 8.05], [3.776, 1.765, 8.153], [1.259, 1.758, 8.151], [5.03, 6.177, 8.18], [2.523, 6.177, 8.181], [2.514, 2.604, 8.226], [0.003, 2.604, 8.227], [3.773, 4.491, 9.085], [1.257, 4.523, 9.094], [3.769, 0.997, 9.232], [1.253, 0.996, 9.258], [2.505, 6.35, 9.647], [0.008, 6.351, 9.647], [5.028, 2.838, 9.726], [2.521, 2.838, 9.726], [5.032, 4.611, 10.694], [2.513, 4.612, 10.694], [3.769, 0.162, 10.967], [1.252, 1.92, 11.015], [1.247, 6.526, 12.462], [3.766, 2.69, 12.463], [3.764, 5.536, 13.334], [1.248, 3.705, 13.341], [5.027, 1.048, 14.428], [2.508, 1.046, 14.427], [1.248, 5.535, 15.255], [3.767, 3.696, 15.252], [1.25, 2.833, 16.29], [3.767, 6.393, 16.298], [3.767, 1.974, 17.336], [1.249, 0.137, 17.341], [5.024, 4.609, 18.163], [2.508, 4.61, 18.162]]}, "structure_relaxed_in_r2scan": {"lattice_angstrom": [[5.035, 0.0, 0.0], [0.0, 7.121, 0.0], [-0.004, -0.002, 34.051]], "species": ["Ta", "Ta", "Sn", "Sn", "Ta", "Ta", "Ta", "Ta", "O", "O", "O", "O", "O", "O", "O", "O", "C", "C", "C", "C", "C", "C", "C", "C", "C", "C", "C", "C", "C", "C", "C", "C", "C", "C", "C", "C", "C", "C", "C", "C", "C", "C", "C", "C", "C", "C", "C", "C", "C", "C", "C", "C", "C", "C", "C", "C", "C", "C", "C", "C", "C", "C", "C", "C", "C", "C", "C", "C", "C", "C", "C", "C", "C", "C", "C", "C", "C", "C", "C", "C", "C", "C", "C", "C", "C", "C", "C", "C", "C", "C", "C", "C", "C", "C", "C", "C", "C", "C", "C", "C", "C", "C", "C", "C", "C", "C", "C", "C", "C", "C", "C", "C", "C", "C", "C", "C", "C", "C", "C", "C", "C", "C", "C", "C", "C", "C", "C", "C", "C", "C", "C", "C", "C", "C", "C", "C", "O", "O", "O", "O", "O", "O", "O", "O", "Ta", "Ta", "Ta", "Ta", "Sn", "Sn", "Ta", "Ta", "Ta", "Ta", "Ta", "Ta", "Sn", "Sn", "Ta", "Ta", "Ta", "Ta"], "cartesian_positions_angstrom": [[3.778, 0.081, -14.695], [1.26, 1.967, -14.69], [1.261, 6.231, -13.754], [3.778, 2.935, -13.736], [3.779, 5.462, -12.267], [1.26, 3.695, -12.254], [2.52, 1.017, -11.935], [5.036, 1.017, -11.935], [2.526, 6.373, -10.973], [-0.005, 6.373, -10.972], [5.028, 2.77, -10.949], [2.526, 2.77, -10.947], [3.781, 4.518, -10.485], [1.264, 4.51, -10.458], [3.778, 0.937, -10.34], [1.26, 0.915, -10.337], [2.526, 6.16, -9.488], [-0.001, 6.159, -9.487], [2.51, 2.619, -9.446], [0.007, 2.62, -9.449], [1.263, 5.316, -9.419], [3.78, 5.31, -9.406], [3.777, 1.799, -9.32], [1.258, 1.782, -9.319], [2.519, 0.014, -8.224], [0.0, 3.588, -8.222], [2.515, 3.59, -8.22], [-0.002, 7.136, -8.223], [3.776, 4.45, -8.166], [1.257, 4.457, -8.165], [3.776, 0.894, -8.128], [1.259, 0.887, -8.127], [2.518, 6.227, -6.945], [0.0, 6.221, -6.948], [0.003, 2.668, -6.937], [1.261, 5.337, -6.919], [3.775, 5.338, -6.921], [2.518, 2.664, -6.938], [3.78, 1.778, -6.893], [1.259, 1.774, -6.896], [2.519, 3.564, -5.677], [0.001, 7.121, -5.676], [2.519, 0.002, -5.671], [-0.002, 3.564, -5.674], [1.259, 4.452, -5.659], [3.777, 4.456, -5.66], [3.778, 0.891, -5.649], [1.259, 0.892, -5.649], [1.259, 5.342, -4.404], [2.518, 6.231, -4.41], [3.778, 5.344, -4.402], [0.001, 6.233, -4.412], [2.519, 2.673, -4.41], [0.002, 2.672, -4.409], [1.261, 1.782, -4.399], [3.778, 1.783, -4.4], [0.0, 0.0, -3.147], [3.777, 4.451, -3.147], [0.0, 3.561, -3.147], [3.777, 0.89, -3.147], [2.518, 0.0, -3.147], [1.259, 4.451, -3.147], [2.518, 3.561, -3.147], [1.259, 0.89, -3.147], [1.259, 1.78, -1.888], [0.0, 6.231, -1.888], [1.259, 5.341, -1.888], [0.0, 2.67, -1.888], [3.777, 1.78, -1.888], [2.518, 6.231, -1.888], [3.777, 5.341, -1.888], [2.518, 2.67, -1.888], [2.518, 3.561, -0.629], [1.259, 0.89, -0.629], [2.518, 0.0, -0.629], [1.259, 4.451, -0.629], [0.0, 3.561, -0.629], [3.777, 0.89, -0.629], [0.0, 0.0, -0.629], [3.777, 4.451, -0.629], [3.777, 5.341, 0.629], [2.518, 2.67, 0.629], [3.777, 1.78, 0.629], [2.518, 6.231, 0.629], [1.259, 5.341, 0.629], [0.0, 2.67, 0.629], [1.259, 1.78, 0.629], [0.0, 6.231, 0.629], [0.0, 0.0, 1.888], [3.777, 4.451, 1.888], [0.0, 3.561, 1.888], [3.777, 0.89, 1.888], [2.518, 0.0, 1.888], [1.259, 4.451, 1.888], [2.518, 3.561, 1.888], [1.259, 0.89, 1.888], [1.259, 1.78, 3.147], [0.0, 6.231, 3.147], [1.259, 5.341, 3.147], [0.0, 2.67, 3.147], [3.777, 1.78, 3.147], [2.518, 6.231, 3.147], [3.777, 5.341, 3.147], [2.518, 2.67, 3.147], [3.776, 4.453, 4.396], [1.26, 4.45, 4.394], [3.776, 0.892, 4.402], [2.518, 0.002, 4.415], [-0.0, 0.003, 4.414], [1.259, 0.891, 4.404], [2.519, 3.56, 4.412], [-0.0, 3.563, 4.411], [1.26, 5.34, 5.637], [3.777, 5.339, 5.641], [3.779, 1.781, 5.658], [2.518, 6.23, 5.68], [1.257, 1.781, 5.659], [5.036, 6.231, 5.68], [0.001, 2.669, 5.685], [2.517, 2.664, 5.686], [3.775, 4.45, 6.871], [1.26, 4.452, 6.867], [3.777, 0.899, 6.903], [1.26, 0.891, 6.904], [-0.001, 3.577, 6.965], [2.518, 3.574, 6.964], [2.52, 0.029, 6.966], [5.034, 0.031, 6.966], [3.777, 5.345, 8.062], [1.259, 5.357, 8.059], [3.777, 1.752, 8.162], [1.259, 1.748, 8.147], [5.03, 6.179, 8.188], [2.524, 6.177, 8.189], [2.514, 2.598, 8.228], [0.005, 2.6, 8.228], [3.777, 4.477, 9.079], [1.259, 4.498, 9.081], [3.778, 0.946, 9.202], [1.26, 0.957, 9.227], [2.51, 6.325, 9.689], [0.008, 6.325, 9.689], [5.043, 2.806, 9.715], [2.511, 2.806, 9.715], [5.037, 4.573, 10.677], [2.517, 4.573, 10.677], [3.777, 0.13, 10.996], [1.259, 1.897, 11.011], [1.259, 6.49, 12.478], [3.777, 2.668, 12.496], [3.776, 5.525, 13.436], [1.259, 3.638, 13.441], [5.033, 1.012, 14.5], [2.52, 1.012, 14.5], [1.258, 5.525, 15.286], [3.776, 3.623, 15.289], [1.259, 2.792, 16.396], [3.776, 6.354, 16.398], [3.776, 1.965, 17.509], [1.259, 0.063, 17.506], [5.037, 4.572, 18.293], [2.514, 4.574, 18.292]]}}], "run_times": ["structure search with the learned potential PET-MAD, 3 runs (162 to 264 atoms): 1,143 to 1,646 s each on 16 vCPUs (AMD EPYC, Intel Xeon).", "r²SCAN relaxation in our DFT code (162 atoms): 462 s on 16 vCPUs (Intel Xeon).", "r²SCAN single point in our DFT code (162 atoms): 521 s on 16 vCPUs (Intel Xeon)."]}